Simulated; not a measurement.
{"formula": "CaMg(CO3)2", "space_group": "R-3", "property": "the elastic constants, and the bulk, shear and Young's moduli", "method": {"name": "small strains, starting from the crystal as relaxed in AM05", "program": "VASP 6.6.1", "run_in": "AM05", "as_run": ["VASP strained the relaxed crystal, in AM05."], "by_quantity": ["bulk modulus: AM05, Hill's mean"], "in_general": "The cell is strained slightly along each independent direction, its atoms are relaxed, and the elastic constants are read from the stresses, in the ground state's own method and magnetic order. The moduli are Hill's means for a dense polycrystal at 0 K. They say how a perfect crystal gives at first, and nothing of when it yields or breaks. Our DFT code, VASP or ABINIT gives the forces and stresses, and our own scripts fit the constants to them. Outside our DFT code they also relax the atoms, and they correct VASP's stress for its cutoff."}, "notes": ["VASP strained the relaxed crystal, in AM05."], "structure": {"cell": {"a": 4.823, "c": 16.052}, "sites": [["Ca", "3a", 0, 0, 0], ["Mg", "3b", 0, 0, 0.5], ["C", "6c", 0, 0, 0.2428], ["O", "18f", 0.0308, 0.2814, 0.2438]], "relaxed_in": "AM05", "starting_structure": "a measured one from the Crystallography Open Database"}, "values": {"bulk_modulus_in_GPa": 89, "shear_modulus_in_GPa": 44, "Young's_modulus_in_GPa": 114}, "notes_on_the_results": {"notes": ["Elastic constants in GPa (atoms relaxed under strains of about 1%, x along a and y in the plane of a and b): C₁₁ = 193, C₁₂ = 65.0, C₁₃ = 54.9, C₃₃ = 106, C₄₄ = 38.4, C₁₄ = 17.6, C₁₅ = −11.1.", "A polycrystal, by Hill's mean: bulk modulus 89.4 GPa, shear modulus 44.3 GPa, Young's modulus 114 GPa, Poisson's ratio 0.29."]}, "run_times": {"this_calculation": ["The learned potential PET-OMat, finite-difference Hessian to precondition DFT's relaxation, 4 runs (10 atoms): 11 to 13 s each on 4 vCPUs (Intel Xeon), summing to 48 s.", "VASP, AM05 relaxation in a fixed cell for the elastic constants, 4 runs (10 atoms, 196 k-points): from 1.7 min to 2.2 min (both of those: 3 steps) on 16 vCPUs (AMD EPYC), summing to 7.5 min.", "Together these used 2.1 vCPU-hours."]}}